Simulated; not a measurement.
{"formula": "BiPS4", "space_group": "Ibca", "property": "refractive index and optical absorption", "method": {"name": "r²SCAN with spin–orbit coupling, by independent particles, with the shift that would give HSE06's gap without the coupling, and without excitons, local fields or phonons", "program": "dft", "known_error": "In our tests it missed 15 measured gaps of compounds of Tl, Pb or Bi by 0.4 eV on average, mostly too low, and eight refractive indices were 4% too high."}, "notes": ["Each transition is smeared by 0.1 eV, which limits how well an onset is placed.", "Local fields, which are strong in a molecule or a molecular ion, would lower the index most along its bonds, and can halve the birefringence.", "The remaining notes are on the crystal's structure and ground state.", "Without spin–orbit coupling, the gap in r²SCAN+rVV10 of a compound of Pb, Bi or Po can be far wider than the real one, as it is in PbTe and Bi₂Te₃.", "With spin–orbit coupling a gap in r²SCAN+rVV10 is usually too narrow, so it needn't be nearer the real one than the gap without."], "caution": "Some of these results are doubtful; see the notes after them.", "structure": {"cell": {"a": 11.058, "b": 10.6, "c": 19.535}, "sites": [["Bi", "8e", 0, 0.25, 0.1059], ["Bi", "8e", 0, 0.25, 0.3624], ["P", "8c", 0.0366, 0, 0.25], ["P", "8d", 0.25, 0.2814, 0], ["S", "16f", 0.0707, 0.0046, 0.6646], ["S", "16f", 0.0958, 0.1108, 0.4964], ["S", "16f", 0.1409, 0.1584, 0.2578], ["S", "16f", 0.2404, 0.1738, 0.0864]], "relaxed_in": "r²SCAN+rVV10", "starting_structure": "a measured one from the Crystallography Open Database"}, "values": {"refractive_index_at_long_wavelengths": 2.84, "electronic_permittivity": 8.08, "refractive_index_at_589_nm": 3.44, "refractive_index_at_589_nm_by_polarisation": {"along a": 3.47, "along b": 3.53, "along c": 3.33}, "birefringence_at_long_wavelengths": 0.061, "birefringence_at_589_nm": 0.203, "abbe_number": null, "onset_of_direct_absorption_at_1_per_μm_eV": 1.99, "onset_above_band_gap_eV": 0.09, "onset_of_direct_absorption_at_10_per_μm_eV": 2.39, "direct_absorption_at_589_nm_per_μm": 2.6, "efficiency_of_an_ideal_solar_cell_0.5_μm_thick_by_direct_absorption_percent": 22.4}, "ground_state": {"method": "r²SCAN+rVV10", "program": "dft", "energy_above_hull_meV_per_atom": 0, "magnetic_order": "none"}, "notes_on_the_results": {"notes": ["Every transition is moved up by 0.47 eV, which without the coupling would make the least direct gap 2.29 eV, as in HSE06. The coupling narrows r²SCAN's least direct gap by 0.39 eV, to 1.42 eV, which the shift makes 1.89 eV. It narrows r²SCAN's band gap by 0.39 eV, and the same change turns the 2.29 eV in HSE06 into 1.89 eV.", "Some polarisation reaches 1 per μm at 1.96 eV, and at 2.05 eV all of them do, a spread of 0.10 eV. By axis, it is first reached at 2.05 eV along a, 1.97 eV along b and 1.96 eV along c.", "Up to 9 eV, the mean ε₂, smoothed, has peaks of 8.1 at 3.5 eV and 8.7 at 5.1 eV.", "Light of 589 nm lies above the direct gap, so the index there is the real part of a complex one, which we haven't tested and which can change fast with the wavelength. The mean index rises by 0.4028 from 656 to 486 nm, for an Abbe number of 6.1, which doesn't count, since the crystal absorbs at or near those wavelengths.", "Sunlight (AM1.5G) offers 17.1 mA/cm² above the band gap of 1.89 eV, of which a film 500 nm thick on a mirror, with no reflection at its front, absorbs 15.3. With only the radiative loss of a perfect absorber with that gap, a film's efficiency would be 22.4%.", "Without the coupling, by the same functional and shift, absorption would reach 1 per μm at 2.45 eV, which is 0.16 eV above its band gap of 2.29 eV; the spread between polarisations would be 0.22 eV; the index at 589 nm would be 3.05; a film's efficiency would be 13.2%.", "The remaining notes are on the crystal's structure and ground state.", "An estimate puts this formula's other structure higher. It rests on a stored DFT result in the DFT code's r²SCAN+D4, shifted by a fit to the scale of the DFT code's r²SCAN+rVV10. Only the shift depends on a structure that a learned potential relaxed.", "The ground state's band edges weren't searched for again with spin–orbit coupling, so its gap with that may be too wide."]}, "run_times": {"this_property": ["r²SCAN single point (48 atoms, 12 k-points): 49 s on 4 vCPUs (AMD EPYC).", "r²SCAN single point (48 atoms, 32 k-points): 18 s on 16 vCPUs (AMD EPYC).", "r²SCAN single point with band energies, 3 runs (48 atoms, 12 k-points): from 14 s (bands at 4 k-points) to 41 s (bands at 37 k-points) on 16 vCPUs (AMD EPYC), summing to 73 s.", "HSE06 single point with band energies (48 atoms, 9 k-points, bands at 6 k-points): 80 s on 32 vCPUs (AMD EPYC).", "r²SCAN+SOC single point with band energies (48 atoms, 12 k-points, with a search for the band edges over many further k-points): 56 s on 16 vCPUs (AMD EPYC).", "r²SCAN+SOC single point with independent-particle optics (48 atoms, 3×3×3 k-mesh, 6×6×6 k-mesh for the optics, 418 empty bands): 59 min on 32 vCPUs (AMD EPYC).", "r²SCAN single point with independent-particle optics, 2 runs (48 atoms, 209 empty bands): 8.9 min (3×3×3 k-mesh, 6×6×6 k-mesh for the optics) and 11 min (16 k-points) on 16 vCPUs (AMD EPYC).", "Together these used 38 vCPU-hours."]}}